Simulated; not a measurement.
{"material": "amorphous Ta₀.₆Nb₀.₄O₂.₅ on 4H-SiC", "family": "amorphous insulators on GaN and silicon carbide", "design": {"channel": "4H-SiC", "host": "Ta", "guest": "Nb", "share": 0.4, "nitrogen": 0}, "what": "one cell of amorphous Ta₀.₆Nb₀.₄O₂.₅", "formula": "Nb11Ta17O70", "method": "Quenched from the melt with the learned potential PET-MAD, which also gave the vibrations, and relaxed with its cell in r²SCAN (our DFT code). The gap with vibrations is from one snapshot, so its difference from the gap at rest is noisy. A gap is at Γ. It passes over one filled level for every 20 anions, and up to as many empty ones that are spread over fewer than ten atoms. The optical permittivity is from r²SCAN in VASP.", "check_against_measurements": {"summary": "Barriers for holes were compared with 18 photoemission values from three groups, mostly of simple oxides on GaN. A change of insulator within one group's values was 0.63 eV off, against 1.03 eV for predicting no change, but among the metal oxides alone it was hardly better than predicting no change. Barriers for electrons failed the same check (1.6 eV off, no better than no change), and oxynitrides, the interface's own dipole and the other properties are unchecked.", "properties": {"barrier for holes": {"bar": "missed, with an error in a change of 0.63 eV, where 0.5 was allowed and predicting no change gives 1.03", "least_change_taken_as_resolved": "0.65 eV"}}, "failed": {"barrier for electrons": "an error in a change of 1.63 eV, against a bar of 0.50 and 1.60 for predicting no change"}}, "known_limit": "Against 12 measured cases on GaN and SiC, ten of this method's conduction edges were within about 0.8 eV, as often high as low. MgO's was about 3 eV too low, and that of an oxide of Al and Ti 1.5 eV too high. So a change in the barrier for electrons between insulators was no better than predicting none.", "caveats": ["By our own rule, a cell is partly crystallised if its cations' strongest Bragg peak is over half a perfect crystal's. Glassy ones have 0.15 to 0.4 of it, and some lie between.", "The hybrid's gaps of these glasses can miss those of real films by about 2 eV either way. Silica's is 9.9 eV against a measured 8.9 (Afanas'ev and Stesmans, 2000), and MgO's barriers on GaN are 2.3 eV for holes and 0.1 for electrons, against a measured 1.2 and 2.8 (Supardan and colleagues, 2019)."], "quench_ps": 14.4, "partly_crystallised": false, "density_g_cm3": 5.679, "optical_permittivity_zz": 3.931, "gap_ev": {"r2scan": 3.617, "hse06": 4.662, "dielectric_dependent_pbe0": 5.466, "dielectric_dependent_pbe0_with_vibrations": 5.368}, "cations": {"Nb": {"anions_around": 5.727, "median_bond_angstrom": 1.953}, "Ta": {"anions_around": 5.647, "median_bond_angstrom": 1.955}}, "largest_force_left_ev_angstrom": 0.048, "structure_from_learned_potential": {"lattice_angstrom": [[11.57, 0.0, 0.0], [0.0, 11.57, 0.0], [0.0, 0.0, 11.57]], "sites_fractional": [["O", 0.073, 0.884, 0.385], ["Nb", 0.2025, 0.8347, 0.3072], ["Ta", 0.3984, 0.6272, 0.4325], ["Ta", 0.7543, 0.0205, 0.9619], ["O", 0.5795, 0.5043, 0.8113], ["O", 0.0587, 0.9394, 0.9398], ["O", 0.007, 0.5416, 0.6131], ["Nb", 0.4952, 0.5441, 0.6714], ["Nb", 0.4186, 0.028, 0.6464], ["O", 0.8517, 0.8952, 0.986], ["O", 0.7866, 0.5612, 0.6504], ["O", 0.9343, 0.389, 0.2661], ["Ta", 0.188, 0.9872, 0.8177], ["Ta", 0.3379, 0.3208, 0.5169], ["O", 0.9767, 0.9716, 0.1974], ["O", 0.7139, 0.2942, 0.2185], ["O", 0.7475, 0.6927, 0.465], ["O", 0.0913, 0.4229, 0.0696], ["Ta", 0.1886, 0.4591, 0.952], ["O", 0.7035, 0.647, 0.2226], ["Ta", 0.8847, 0.4249, 0.626], ["Nb", 0.0589, 0.2053, 0.616], ["O", 0.6399, 0.7552, 0.9971], ["O", 0.7597, 0.8129, 0.7931], ["O", 0.7322, 0.4463, 0.3872], ["O", 0.1926, 0.0555, 0.2287], ["O", 0.3925, 0.1831, 0.5966], ["O", 0.7668, 0.3297, 0.702], ["O", 0.2692, 0.8548, 0.8614], ["Ta", 0.7372, 0.2705, 0.0572], ["O", 0.1782, 0.8526, 0.149], ["O", 0.1722, 0.2774, 0.2322], ["Ta", 0.4863, 0.9177, 0.3373], ["O", 0.7251, 0.8882, 0.5755], ["O", 0.3526, 0.089, 0.8092], ["O", 0.1331, 0.1291, 0.7294], ["Ta", 0.7606, 0.7265, 0.6302], ["O", 0.507, 0.5942, 0.3024], ["O", 0.3616, 0.2047, 0.0859], ["O", 0.5589, 0.5593, 0.5102], ["O", 0.3161, 0.918, 0.3745], ["Ta", 0.3107, 0.1678, 0.2358], ["O", 0.0556, 0.9162, 0.739], ["O", 0.4577, 0.7355, 0.8752], ["O", 0.1847, 0.309, 0.5588], ["Nb", 0.3282, 0.2079, 0.9218], ["O", 0.7285, 0.1887, 0.8977], ["O", 0.6212, 0.3791, 0.0143], ["Nb", 0.3026, 0.6926, 0.8451], ["O", 0.0367, 0.1555, 0.0794], ["O", 0.0864, 0.5129, 0.8307], ["O", 0.6056, 0.703, 0.6967], ["O", 0.5091, 0.0002, 0.5017], ["O", 0.3821, 0.6435, 0.6023], ["O", 0.4582, 0.2927, 0.8777], ["O", 0.217, 0.0695, 0.968], ["O", 0.8552, 0.9893, 0.4286], ["O", 0.5015, 0.5741, 0.0543], ["Ta", 0.0257, 0.2994, 0.167], ["O", 0.9354, 0.1803, 0.2899], ["O", 0.5137, 0.9214, 0.7338], ["O", 0.229, 0.6294, 0.9694], ["O", 0.9217, 0.752, 0.6702], ["O", 0.0693, 0.1143, 0.4751], ["Ta", 0.4934, 0.4496, 0.9397], ["Ta", 0.5782, 0.694, 0.1293], ["Ta", 0.6624, 0.5868, 0.3767], ["O", 0.6118, 0.9625, 0.9244], ["O", 0.8996, 0.1412, 0.6317], ["Nb", 0.6928, 0.0188, 0.4881], ["O", 0.8442, 0.0306, 0.8166], ["O", 0.9052, 0.3435, 0.492], ["Nb", 0.9301, 0.863, 0.8337], ["O", 0.4793, 0.7773, 0.4266], ["Nb", 0.0454, 0.6398, 0.7348], ["O", 0.4991, 0.8211, 0.1982], ["Nb", 0.814, 0.2963, 0.3483], ["O", 0.4325, 0.0575, 0.2577], ["O", 0.28, 0.9599, 0.6509], ["Ta", 0.5924, 0.8172, 0.8338], ["O", 0.3412, 0.4708, 0.441], ["O", 0.6465, 0.9586, 0.3432], ["O", 0.9963, 0.3331, 0.7049], ["O", 0.3694, 0.5384, 0.8089], ["O", 0.208, 0.3069, 0.879], ["O", 0.358, 0.2476, 0.3722], ["O", 0.7439, 0.1065, 0.0989], ["O", 0.3392, 0.4292, 0.011], ["O", 0.7369, 0.1786, 0.4332], ["O", 0.263, 0.6876, 0.3554], ["Ta", 0.0944, 0.0019, 0.0909], ["Ta", 0.9857, 0.0308, 0.358], ["Nb", 0.7738, 0.1689, 0.7279], ["O", 0.1928, 0.6944, 0.7159], ["O", 0.8833, 0.3219, 0.0487], ["O", 0.9852, 0.7173, 0.8748], ["O", 0.4441, 0.3997, 0.6277], ["O", 0.6553, 0.1061, 0.6446]]}, "structure_after_r2scan": {"lattice_angstrom": [[11.625, 0.219, 0.218], [0.219, 11.719, 0.141], [0.218, 0.141, 11.209]], "sites_fractional": [["O", 0.0791, 0.8815, 0.3872], ["Nb", 0.2175, 0.8475, 0.3102], ["Ta", 0.4064, 0.6407, 0.4498], ["Ta", 0.7347, 0.0208, 0.9713], ["O", 0.5868, 0.4946, 0.8286], ["O", 0.0499, 0.9393, 0.9411], ["O", 0.9955, 0.5309, 0.5876], ["Nb", 0.5061, 0.5262, 0.6898], ["Nb", 0.4352, 0.0426, 0.6549], ["O", 0.8373, 0.8949, 0.9987], ["O", 0.7811, 0.5616, 0.649], ["O", 0.9328, 0.393, 0.2548], ["Ta", 0.1626, 0.9832, 0.7925], ["Ta", 0.3386, 0.3312, 0.5196], ["O", 0.9892, 0.9755, 0.1861], ["O", 0.7166, 0.3134, 0.2327], ["O", 0.7423, 0.6946, 0.4553], ["O", 0.0875, 0.4208, 0.0469], ["Ta", 0.1971, 0.4605, 0.9316], ["O", 0.7063, 0.6206, 0.2216], ["Ta", 0.8675, 0.4253, 0.6029], ["Nb", 0.0474, 0.2208, 0.6073], ["O", 0.6307, 0.7409, 0.0004], ["O", 0.759, 0.8063, 0.7949], ["O", 0.7652, 0.445, 0.4358], ["O", 0.1818, 0.0568, 0.2565], ["O", 0.4002, 0.191, 0.5887], ["O", 0.7502, 0.3272, 0.6792], ["O", 0.2451, 0.8398, 0.8233], ["Ta", 0.7295, 0.2707, 0.0671], ["O", 0.2104, 0.8733, 0.1429], ["O", 0.164, 0.2817, 0.2368], ["Ta", 0.4911, 0.9249, 0.346], ["O", 0.728, 0.8858, 0.5699], ["O", 0.4259, 0.1069, 0.8123], ["O", 0.117, 0.1333, 0.7267], ["Ta", 0.7608, 0.7294, 0.6293], ["O", 0.514, 0.6023, 0.3164], ["O", 0.3392, 0.1851, 0.0875], ["O", 0.5626, 0.5583, 0.5204], ["O", 0.3201, 0.9218, 0.3927], ["Ta", 0.2964, 0.1699, 0.2486], ["O", 0.0286, 0.9203, 0.7308], ["O", 0.4434, 0.7323, 0.8693], ["O", 0.1858, 0.3129, 0.5648], ["Nb", 0.34, 0.2002, 0.9163], ["O", 0.7179, 0.1917, 0.9026], ["O", 0.6155, 0.3862, 0.0366], ["Nb", 0.3017, 0.6924, 0.8016], ["O", 0.0686, 0.1608, 0.0681], ["O", 0.086, 0.5018, 0.8086], ["O", 0.6102, 0.6967, 0.7095], ["O", 0.5197, 0.0073, 0.5003], ["O", 0.3927, 0.6476, 0.6368], ["O", 0.4627, 0.297, 0.9128], ["O", 0.2275, 0.0556, 0.9307], ["O", 0.8653, 0.9937, 0.4226], ["O", 0.4844, 0.5791, 0.0739], ["Ta", 0.0277, 0.3034, 0.1521], ["O", 0.9396, 0.1806, 0.2785], ["O", 0.5164, 0.9131, 0.731], ["O", 0.2166, 0.6286, 0.9279], ["O", 0.9194, 0.741, 0.646], ["O", 0.0681, 0.1191, 0.4727], ["Ta", 0.482, 0.4535, 0.9624], ["Ta", 0.5739, 0.6842, 0.1448], ["Ta", 0.675, 0.5765, 0.3878], ["O", 0.6029, 0.9527, 0.9353], ["O", 0.8946, 0.1414, 0.639], ["Nb", 0.7004, 0.0195, 0.4798], ["O", 0.8214, 0.0242, 0.8195], ["O", 0.9345, 0.3176, 0.486], ["Nb", 0.916, 0.8582, 0.8454], ["O", 0.4801, 0.7854, 0.448], ["Nb", 0.0388, 0.6257, 0.7097], ["O", 0.5046, 0.8206, 0.2107], ["Nb", 0.8284, 0.293, 0.3505], ["O", 0.4264, 0.0612, 0.2696], ["O", 0.288, 0.9908, 0.6635], ["Ta", 0.5843, 0.8076, 0.8393], ["O", 0.343, 0.4887, 0.4643], ["O", 0.653, 0.959, 0.3352], ["O", 0.9713, 0.3382, 0.7027], ["O", 0.3755, 0.5181, 0.8213], ["O", 0.2342, 0.3106, 0.8592], ["O", 0.3542, 0.2681, 0.3663], ["O", 0.7179, 0.1107, 0.1117], ["O", 0.3255, 0.4371, 0.0318], ["O", 0.7429, 0.1776, 0.4329], ["O", 0.2786, 0.7007, 0.3618], ["Ta", 0.1109, 0.0035, 0.0789], ["Ta", 0.0006, 0.0322, 0.352], ["Nb", 0.7613, 0.1699, 0.7258], ["O", 0.1786, 0.6833, 0.6746], ["O", 0.8799, 0.3036, 0.0466], ["O", 0.9778, 0.7128, 0.8593], ["O", 0.4537, 0.3924, 0.6366], ["O", 0.6495, 0.1009, 0.6425]]}, "run_times": ["r²SCAN and HSE06 on the channel's crystal in our DFT code (8 atoms): 8 s on 16 vCPUs (Intel Xeon).", "melt, quench and vibrations of the glass with PET-MAD, 6 runs (98 atoms): 1,461 to 2,230 s each on 4 vCPUs (AMD EPYC).", "r²SCAN relaxation of the glass in our DFT code, 6 runs (98 atoms): 199 to 407 s each on 16 vCPUs (AMD EPYC).", "levels of the glass in our DFT code, once with HSE06 and twice with dielectric-dependent PBE0, 6 runs (98 atoms): 219 to 662 s each on 16 vCPUs (AMD EPYC, Intel Xeon).", "melt and quench of the insulator on the channel with PET-MAD, 10 runs (271 atoms): 981 to 1,884 s each on 16 vCPUs (AMD EPYC, Intel Xeon).", "r²SCAN relaxation of the stack in our DFT code, 10 runs (367 atoms): 191 to 363 s each on 16 vCPUs (AMD EPYC)."]}